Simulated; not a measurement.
{"formula": "Ca4Pt2In5", "space_group": "P2/m", "property": "electric field gradients and quadrupole couplings", "method": {"name": "r²SCAN", "program": "dft", "known_error": "These runs use's own PAW data, which differ from the ground state's."}, "notes": ["The gradients are for atoms at rest. Vzz is the tensor's principal value of largest size. A coupling is the size of eQVzz/h, for the isotope's tabulated quadrupole moment Q (Stone, IAEA, INDC(NDS)-0833, 2021). A site's number counts its element's sites in the structure's order.", "Spin–orbit coupling is left out, which can move the gradients at and beside Pt and In. In our tests it moved some heavy elements' by next to nothing, and Bi's in Bi₂Se₃ by over half.", "We haven't compared a gradient at Pt with measurement, so the known error doesn't cover it."], "caution": "Some of these results are doubtful; see the notes after them.", "values": {"sites": {"Ca1": {"Vzz_1e21_V_per_m2": -1.02, "asymmetry": 0.35, "isotope": "43Ca", "quadrupole_coupling_size_MHz": 1.0, "highest_NQR_line_MHz": 0.212}, "Ca2": {"Vzz_1e21_V_per_m2": 1.71, "asymmetry": 0.14, "isotope": "43Ca", "quadrupole_coupling_size_MHz": 1.69, "highest_NQR_line_MHz": 0.361}, "Pt": {"Vzz_1e21_V_per_m2": 26.3, "asymmetry": 0.51, "Vzz_axis": "along b"}, "In1": {"Vzz_1e21_V_per_m2": 15.4, "asymmetry": 0.81, "isotope": "115In", "quadrupole_coupling_size_MHz": 288, "highest_NQR_line_MHz": 45.3}, "In2": {"Vzz_1e21_V_per_m2": -12.8, "asymmetry": 0.64, "isotope": "115In", "quadrupole_coupling_size_MHz": 239, "highest_NQR_line_MHz": 38.6}, "In3": {"Vzz_1e21_V_per_m2": -11.3, "asymmetry": 0.81, "isotope": "115In", "quadrupole_coupling_size_MHz": 211, "highest_NQR_line_MHz": 33.3}}}, "structure": {"cell": {"a": 7.658, "b": 3.751, "c": 9.791, "beta": 93.68}, "sites": [["Ca", "2m", 0.2745, 0, 0.5522], ["Ca", "2m", 0.3327, 0, 0.1399], ["Pt", "2n", 0.4298, 0.5, 0.3576], ["In", "1b", 0, 0.5, 0], ["In", "2n", 0.0602, 0.5, 0.3152], ["In", "2n", 0.3126, 0.5, 0.8347]], "relaxed_in": "r²SCAN", "starting_structure": "a calculated one from the Alexandria database"}, "ground_state": {"method": "r²SCAN", "program": "dft", "energy_above_hull_meV_per_atom": 116, "magnetic_order": "none"}, "notes_on_the_results": {"notes": ["By Löwdin's projections in the DFT code, Pt's d orbitals hold 9.18 electrons, and dxy + dx²−y² − (dxz + dyz)/2 − dz² is −0.05, with z along the axis of Vzz. These counts move charge from anions to cations, so they compare only between sites with like neighbours, and to about 0.03 electron. A positive imbalance makes Vzz more positive, but uneven p orbitals, which aren't counted, often outweigh it.", "The gradient at Pt is what is left of large parts that cancel.", "At Ca1, Ca2, In1, In2 and In3, a coarser mesh of k-points may change the gradient by up to a quarter, or by 0.04 × 10²¹ V/m² where it is small.", "Where the asymmetry is near 1, Vzz's sign and axis say little."]}, "run_times": {"this_property": ["r²SCAN single point with electric field gradients (11 atoms, 660 k-points): 2.1 min on 4 vCPUs (Intel Xeon).", "r²SCAN single point with electric field gradients on a coarser k-mesh as a check (11 atoms, 320 k-points): 47 s on 4 vCPUs (Intel Xeon).", "r²SCAN single point (11 atoms, 320 k-points): 12 s on 16 vCPUs (AMD EPYC).", "Together these used 15 vCPU-minutes."]}}